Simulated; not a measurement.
{"formula": "Fe2GeO4", "space_group": "I4_1/a", "property": "lattice thermal conductivity", "of": {"temperature_K": 300}, "method": {"name": "the phonons' Boltzmann equation with three-phonon, four-phonon and isotope scattering but none by spins, and wave-like tunnelling between branches, on forces from r²SCAN+U", "program": "The DFT code, phono3py 4.13 and FourPhonon 1.3, with our own scripts for the force constants and the isotopes' scattering", "known_error": "In our test of r²SCAN near 300 K on 44 crystals that are bonded in three dimensions, it lay typically 13% above single crystals' measured values and 50% above polycrystals', and one in ten was off by a factor of 2. None of those was a metal or a magnet, or held hydrogen. Our tests used an earlier version of our scripts."}, "notes": ["Those differ slightly, which adds to the error of any difference between the runs, and can by itself fail a check.", "The crystal is taken as perfectly ordered, and any mixing of its elements on one kind of site, as in a solid solution, would usually lower the conductivity, and greatly if their masses differ widely.", "The conductivity is a mean over directions, for the perfect lattice as it is at 0 K, whether or not that survives to this temperature.", "The force constants were fitted to the forces in 50 randomly displaced supercells, with Born charges found by perturbation theory with PBEsol+U, on the crystal as relaxed in that, with a U of 3.5 eV on Fe.", "The strongest bonds set the cubic forces' share, which says little of a loosely held atom.", "The carriers' medians are weighted by the heat that each mode carries, and that of the free path needn't be the product of the other two. These medians follow whichever modes still carry the heat, so more scattering can raise them.", "Branches are counted from the lowest at each wavevector.", "The phonons' mesh has 490 wavevectors, and a listed mode's share of the heat is that of all its equivalent wavevectors together. The modes nearest Γ also stand for the longer waves that the mesh misses, so their shares, and those of the lowest frequencies, depend on the mesh.", "Tunnelling between branches is in the conductivity, and is left out of the shares of the heat and of the medians.", "The grains' walls are taken to scatter every phonon. The values by axis within one grain have the bulk crystal's tunnelling.", "The heat capacity and the diffusivity too are the vibrations' alone.", "Wavevectors q are in the reciprocal axes of the conventional cell.", "The remaining notes are on the crystal's structure and ground state.", "In our tests on oxides, the gap in r²SCAN with a U missed measured ones by 0.5 eV on average, and was about as often too wide as too narrow.", "r²SCAN+U can choose the wrong magnetic order, or give one to a crystal that really has none.", "With a U, an order of the d orbitals can distort a crystal far more than it really does."], "caution": "The crystal's structure or ground state is in some doubt; see the notes after the results.", "values": {"conductivity_W_per_m_K": 13, "conductivity_by_axis_W_per_m_K": {"a": 13, "b": 13, "c": 12}, "isotopically_pure_conductivity_W_per_m_K": 13, "conductivity_in_100_nm_grains_W_per_m_K": 8.4, "conductivity_by_axis_within_one_100_nm_grain_W_per_m_K": {"a": 8.5, "b": 8.5, "c": 8.0}, "frequency_below_which_heat_is_carried_in_100_nm_grains_cm-1": {"50%": 111, "90%": 237}, "percent_of_heat_by_the_lowest_three_branches_in_100_nm_grains": 67, "lattice_thermal_diffusivity_mm2_per_s": 4.4, "isochoric_heat_capacity_MJ_per_m3_K": 2.99, "heat_carriers": {"median_free_path_nm": 43, "median_speed_km_per_s": 3.4, "median_lifetime_ps": 12, "percent_of_heat_capacity_that_carries_half_the_heat": 1.2}, "frequency_below_which_heat_is_carried_cm-1": {"50%": 85, "90%": 203}, "percent_of_heat_by_frequency_cm-1": {"0 to 50": 15, "50 to 75": 22, "75 to 100": 23, "100 to 125": 14, "125 to 150": 8, "150 to 175": 6, "175 to 200": 3, "200 to 225": 3, "225 to 250": 3, "over 250": 5}, "percent_of_heat_by_branch": {"1": 19, "2": 30, "3": 29, "4": 2, "5": 1, "6": 1, "7 to 42": 17}, "modes_that_carry_the_most_heat": [{"branch": 3, "at": "q = (1/7, 0, 0)", "equivalent_wavevectors": 4, "frequency_cm-1": 57, "speed_km_per_s": 7.0, "lifetime_ps": 43, "percent_of_heat": 7.0}, {"branch": 3, "at": "q = (1/7, 0, 1/5)", "equivalent_wavevectors": 8, "frequency_cm-1": 79, "speed_km_per_s": 6.9, "lifetime_ps": 25, "percent_of_heat": 6.6}, {"branch": 2, "at": "q = (1/7, 1/7, 1/5)", "equivalent_wavevectors": 8, "frequency_cm-1": 51, "speed_km_per_s": 3.7, "lifetime_ps": 43, "percent_of_heat": 2.9}, {"branch": 2, "at": "q = (1/7, 0, 0)", "equivalent_wavevectors": 4, "frequency_cm-1": 28, "speed_km_per_s": 3.5, "lifetime_ps": 69, "percent_of_heat": 2.9}, {"branch": 3, "at": "q = (1/7, 1/7, 1/5)", "equivalent_wavevectors": 8, "frequency_cm-1": 95, "speed_km_per_s": 6.6, "lifetime_ps": 12, "percent_of_heat": 2.7}, {"branch": 2, "at": "q = (1/7, 1/7, 0)", "equivalent_wavevectors": 4, "frequency_cm-1": 41, "speed_km_per_s": 3.6, "lifetime_ps": 60, "percent_of_heat": 2.2}, {"branch": 3, "at": "q = (0, 0, 1/5)", "equivalent_wavevectors": 2, "frequency_cm-1": 54, "speed_km_per_s": 6.7, "lifetime_ps": 25, "percent_of_heat": 1.9}, {"branch": 1, "at": "q = (0, 0, 1/5)", "equivalent_wavevectors": 2, "frequency_cm-1": 28, "speed_km_per_s": 3.5, "lifetime_ps": 85, "percent_of_heat": 1.7}], "heat_capacity_weighted_anharmonic_linewidth_percent_of_frequency": 1.7, "cubic_forces_at_classical_thermal_displacements_percent_of_harmonic": 18, "four_phonon_percent_of_heat_carrying_phonons_scattering": 4, "tunnelling_percent_of_conductivity": 5}, "structure": {"origin_choice": 2, "cell": {"a": 5.953, "c": 8.469}, "sites": [["Fe", "8c", 0, 0, 0], ["Ge", "4b", 0, 0.25, 0.625], ["O", "16f", 0.0054, 0.0062, 0.7463]], "relaxed_in": "r²SCAN+U (U = 2.5 eV on Fe)", "starting_structure": "a measured one from the Crystallography Open Database"}, "ground_state": {"method": "r²SCAN+U", "program": "dft", "energy_above_hull_meV_per_atom": 0, "magnetic_order": "antiferromagnetic"}, "notes_on_the_results": {"notes": ["The isotopes' scattering is by Tamura's formula, with each atom's density of modes from our own sum over 23,809 wavevectors, in place of phono3py's widths.", "The forces are those of the antiferromagnetic state that was calculated, at 0 K. Its spins or orbitals then have less symmetry than the crystal, so the fit averages the force constants over their domains, and misses the harmonic forces by 4.4%. Heat that the spins carry is left out, and so is their scattering of phonons. That scattering would lower the lattice's part, above all where the spins are disordered. In our test at 300 K, MnF₂, MnO and MnTe, and NiO and Fe₂O₃ with a U, came out at 0.7 to 1.4 times their measured conductivities, but Cr₂O₃ at 3.4 times.", "The conductivity would be 4% higher without four-phonon scattering, and 1% higher in the relaxation-time approximation.", "Our own correction for the longest sound waves, which phono3py's mesh samples poorly, gives 13% of the conductivity.", "Tunnelling isn't calculated again for the mean values without four-phonon scattering, with one isotope of each element and in grains, but is held at 0.60 W/(m K).", "By the fitted force constants, the lowest optical mode at Γ is 147 cm⁻¹, with 93% of its kinetic energy on Fe; and the lowest mode of the waves that double the cell, at q = (1/2, 0, 1/2), is 104 cm⁻¹, with 40% of its kinetic energy on Ge, 37% on Fe and 23% on O.", "A separate calculation of its harmonic spectrum, by frozen waves, found no imaginary mode at its own wavevectors.", "The remaining notes are on the crystal's structure and ground state.", "The crystal's structure is within 0.1 Å of space group Fd-3m.", "The crystal's relaxation began in space group Fd-3m with 14 atoms in the primitive cell, and didn't keep that symmetry.", "Learned potentials relaxed some other structures of this formula and put them higher, and DFT didn't calculate them, so one may still be lower.", "The lowest calculated mixture of competing phases rests on the fitted energy of Fe, with which that metal's compounds are usually off by 0.1 eV for each of its atoms, and seldom by over 0.3. Alloys and other metal-rich compounds of Fe are left out in r²SCAN+U, and one of them might lower the mixture."]}, "run_times": {"this_property": ["Drawing of randomly displaced supercells: 3 s on 4 vCPUs (AMD EPYC).", "r²SCAN+U single point, 48 runs (spin-polarised): from 86 s (84 atoms, 2×2×2 k-mesh) to 20 min (140 atoms, 12 k-points) on 16 vCPUs (AMD EPYC), summing to 5.0 h.", "r²SCAN+U single point, 5 runs (140 atoms, spin-polarised): from 12 s (2×2×2 k-mesh) to 24 s (6 k-points) on one H100 GPU, summing to 1.7 min.", "r²SCAN+U single point, with its SCF unconverged (140 atoms, 2×2×2 k-mesh, spin-polarised): 40 min on 16 vCPUs (AMD EPYC).", "r²SCAN+U single point (140 atoms, 2×2×2 k-mesh, spin-polarised): 6.5 h on 32 vCPUs (Intel Xeon).", "PBEsol+U single point, 2 runs (28 atoms, 32 k-points, spin-polarised): 22 to 35 s each on 4 vCPUs (AMD EPYC).", "PBEsol+U search for the lowest filling of the orbitals (28 atoms, 8 k-points, spin-polarised, light settings): 60 s on 4 vCPUs (AMD EPYC).", "PBEsol+U relaxation, 2 runs (28 atoms, spin-polarised): 30 s (32 k-points, 7 steps) and 46 s (150 k-points, 2 steps) on 16 vCPUs (AMD EPYC).", "PBEsol+U single point with band energies, 2 runs (28 atoms, 150 k-points, spin-polarised): 56 s (bands at 77 k-points) and 58 s (bands at 33 k-points) on 16 vCPUs (AMD EPYC).", "PBEsol+U DFPT permittivity and Born charges with their ground state (28 atoms, 72 k-points, 288-point k-mesh for the field's response in a reduced basis, spin-polarised): 8.3 min on 32 vCPUs (AMD EPYC).", "phono3py and FourPhonon, phonon Boltzmann transport with three-phonon scattering and randomly sampled four-phonon processes, after a fit of force constants to given forces (14 atoms, 490 three-phonon q-points): 6.6 min on 16 vCPUs (Intel Xeon).", "Together these used 306 vCPU-hours and 1.7 min of an H100."]}}